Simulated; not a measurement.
{"formula": "Ti2NbIr5", "space_group": "Pbam", "property": "relaxed structure and formation energy", "method": {"name": "r²SCAN", "program": "dft", "known_error": "On alloys and other crystals with few anions or none in our tests, it missed measured formation enthalpies by 0.05 eV per atom and volumes by 1.5% on average. Its competing phases and elements may have used any of our builds. Put on one zero, their energies agreed within 0.13 meV per atom in nine of ten, but about one magnetic run in fifty ended in another state."}, "notes": ["A learned potential took the relaxation's first steps, and DFT finished it. No distortion of lower symmetry was looked for, except any that an order of spins or orbitals brings, so the crystal may be unstable against one.", "The values with spin–orbit coupling rest on a further run, with no atom moved. All the others leave it out.", "The hull is built from a list of measured and predicted phases of these elements, in the same method. Most of those were relaxed by a learned potential and then loosely by DFT, which in a few left the potential's cell as it was.", "In our tests the cohesive energies of 22 transition metals missed by 0.4 eV per atom on average, and a compound carries its elements' errors in proportion.", "The states at the Fermi level are averaged over about 0.1 eV.", "A label such as Ir1 counts that element's sites, in the structure's order.", "The formation energy is relative to ω-Ti (lower in r²SCAN than its usual form), bcc Nb and fcc Ir.", "Our list of phases has no other structure of this formula, so none was compared."], "structure": {"cell": {"a": 5.519, "b": 10.941, "c": 3.971}, "sites": [["Ti", "4g", 0.1923, 0.3586, 0], ["Nb", "2b", 0, 0, 0.5], ["Ir", "2d", 0, 0.5, 0.5], ["Ir", "4g", 0.2231, 0.118, 0], ["Ir", "4h", 0.0403, 0.754, 0.5]], "relaxed_in": "r²SCAN", "before_relaxation": {"source": "a calculated one from the Alexandria database", "space_group": "Pbam", "cell": {"a": 5.547, "b": 11.009, "c": 3.996}, "sites": [["Ti", "4g", 0.1952, 0.3592, 0], ["Nb", "2b", 0, 0, 0.5], ["Ir", "2d", 0, 0.5, 0.5], ["Ir", "4g", 0.2246, 0.1188, 0], ["Ir", "4h", 0.0375, 0.7536, 0.5]]}}, "values": {"formation_energy_eV_per_atom": -0.76, "energy_above_hull_meV_per_atom": 69, "cohesive_energy_eV_per_atom": 7.19, "band_gap_eV": 0.0, "states_at_fermi_level_per_eV_per_atom": 0.52, "unenhanced_sommerfeld_coefficient_mJ_per_K2_per_mol_of_atoms": 1.24, "density_g_per_cm3": 15.92, "volume_Å3_per_atom": 14.99, "magnetic_order": "none", "formation_energy_with_spin_orbit_eV_per_atom": -0.753, "band_gap_with_spin_orbit_eV": 0.0, "states_at_fermi_level_with_spin_orbit_per_eV_per_atom": 0.52, "dimensions_of_bonding": 3, "is_polar": false, "nearest_neighbours_Å": {"Ti–Ir": 2.6, "Nb–Ir": 2.67}, "neighbours": {"Ti": "10 Ir at 2.60 to 2.94 Å and 2 Nb at 3.04 Å [cuboctahedron]", "Nb": "8 Ir (4 at 2.67, 2 at 2.70 and 2 at 2.76 Å) and 4 Ti at 3.04 Å [cuboctahedron]", "Ir1": "4 Ti at 2.73 Å, 2 Nb at 2.76 Å and 6 Ir (2 at 2.79 and 4 at 2.82 Å) [cuboctahedron]", "Ir2": "4 Ti at 2.60 to 2.94 Å, 2 Nb at 2.67 Å and 6 Ir (2 at 2.80, 2 at 2.82 and 2 at 2.83 Å) [cuboctahedron]", "Ir3": "4 Ti (2 at 2.67 and 2 at 2.73 Å), 1 Nb at 2.70 Å and 7 Ir at 2.76 to 2.83 Å [cuboctahedron]"}, "shortest_distances_of_other_pairs_Å": {"Ti–Ti": 3.64, "Nb–Nb": 3.97}, "lowest_mixture_of_other_formulas": [{"formula": "NbIr3", "space_group": "P6_3/mmc", "share_of_atoms": 0.409, "formation_energy_eV_per_atom": -0.687, "structure_is_by_analogy": true}, {"formula": "Ti3Ir4", "space_group": "P-1", "share_of_atoms": 0.318, "formation_energy_eV_per_atom": -0.93, "structure_is_by_analogy": true}, {"formula": "Ti5NbIr6", "space_group": "Immm", "share_of_atoms": 0.273, "formation_energy_eV_per_atom": -0.925, "structure_is_from": "Alexandria"}], "energy_above_that_mixture_meV_per_atom": 69}, "notes_on_the_results": {"notes": ["The NbIr₃ in the mixture lies 9 meV per atom below a measured form, which is in space group Pm-3m (COD 1538111).", "No lower state came from starting with parallel or opposed spins."]}, "run_times": {"relaxation_and_ground_state": ["The learned potential PET-MAD, first guess at the structure, which DFT may not use (16 atoms): 11 s on 4 vCPUs (AMD EPYC).", "r²SCAN single point, 5 runs (16 atoms): from 13 s (140 k-points, light settings) to 51 s (48 k-points, spin-polarised) on 4 vCPUs (Intel Xeon), summing to 2.3 min.", "r²SCAN single point, 9 runs: from 14 s (16 atoms, 140 k-points, spin-polarised, light settings) to 2.1 min (32 atoms, 96 k-points, spin-polarised, light settings) on 16 vCPUs (Intel Xeon), summing to 6.3 min.", "r²SCAN relaxation (16 atoms, 180 k-points, 7 steps): 19 s on 16 vCPUs (Intel Xeon).", "r²SCAN single point with band energies (16 atoms, 180 k-points, bands at 183 k-points): 32 s on 16 vCPUs (Intel Xeon).", "r²SCAN single point with density of states (16 atoms, 108 k-points, 864-point k-mesh for the density of states): 38 s on 16 vCPUs (Intel Xeon).", "r²SCAN+SOC single point with density of states (16 atoms, 108 k-points, 864-point k-mesh for the density of states): 73 s on 16 vCPUs (Intel Xeon).", "Together these used 2.6 vCPU-hours."]}}